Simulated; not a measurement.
{"formula": "CoV3O8", "space_group": "P1", "property": "band gap", "method": {"name": "HSE06, without phonons or spin–orbit coupling", "program": "dft", "known_error": "In our tests on 44 magnetic insulators of 3d metals, HSE06 missed the measured gap, mostly an edge of absorption, by 0.7 eV on average, and was usually too wide."}, "notes": ["Whether the gap is direct is judged in the zone of the magnetic cell, which is twice as large as the crystal's primitive cell and folds its bands.", "HSE06 can hold up moments and open a false gap in a compound that is really a metal, as many with one d electron or a mixed valence are.", "The remaining notes are on the crystal's structure and ground state.", "r²SCAN+U can choose the wrong magnetic order, or give one to a crystal that really has none."], "caution": "The crystal's structure or ground state is in some doubt; see the notes after the results.", "values": {"band_gap_eV": 2.21, "gap_type": "indirect", "least_direct_gap_eV": 2.25, "sizes_of_the_largest_moments_within_atomic_spheres_μB": {"Co": 2.5, "V": 0.67}}, "measured": ["Measured on CoV3O8 (alpha, orthorhombic Ibam): ordered moment 3.53 μB (for Co, 5 K, single crystal neutron diffraction)."], "structure": {"cell": {"a": 5.773, "b": 5.72, "c": 7.887, "alpha": 89.59, "beta": 89.69, "gamma": 89.62}, "sites": [["Co", "1a", 0, 0, 0], ["V", "1a", 0.0093, 0.5026, 0.7467], ["V", "1a", 0.4973, 0.9346, 0.2516], ["V", "1a", 0.5101, 0.4319, 0.4993], ["O", "1a", 0.0185, 0.772, 0.8229], ["O", "1a", 0.034, 0.3064, 0.901], ["O", "1a", 0.2367, 0.4649, 0.5965], ["O", "1a", 0.2349, 0.9484, 0.1676], ["O", "1a", 0.5204, 0.1483, 0.4122], ["O", "1a", 0.5418, 0.6545, 0.3458], ["O", "1a", 0.6998, 0.9797, 0.1059], ["O", "1a", 0.7432, 0.4595, 0.6409]], "relaxed_in": "r²SCAN+U (U = 2.3 eV on Co and 1 eV on V)", "starting_structure": "a calculated one from the Materials Project"}, "ground_state": {"method": "r²SCAN+U", "program": "dft", "energy_above_hull_meV_per_atom": 78, "band_gap_eV": 0.85, "magnetic_order": "antiferromagnetic"}, "notes_on_the_results": {"notes": ["The remaining notes are on the crystal's structure and ground state.", "The crystal's relaxation moved far from the starting structure.", "The crystal lies 78 meV per atom above another structure of this formula, one from the Materials Project in space group Iba2.", "In rougher runs, whose k-points may differ, another magnetic order lies only 3.5 meV per magnetic atom above the one that is given, and has a gap in r²SCAN+U that is about 0.5 eV narrower."]}, "run_times": {"this_property": ["HSE06 single point with band energies (24 atoms, 16 k-points, bands at 1 k-point, spin-polarised): 52 s on 32 vCPUs (Intel Xeon)."]}}